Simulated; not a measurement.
{"step": "CH2NH* → CH2* + NH*", "face": "PtSi(011)", "about": "Part of a network of reactions for the thermal atomic layer deposition of PtSi on itself. The slab was cut from the crystal at rev-vdW-DF2's lattice (a = 5.657, b = 3.626, c = 5.967 Å), and is 8.2 Å thick, with its lowest 50% of atoms held and Si outermost. In rev-vdW-DF2 it had the lowest surface energy of 37 endings of 9 low-index faces that aren't polar, each in its smallest cell, at chemical potentials midway between those of the film's equilibria with its two neighbouring solids. In rev-vdW-DF2's tests of this slab with Cl, CO and an adatom, a finer k-mesh than the energies' moved an energy of adsorption by up to 0.02 eV (1.4%), and more held layers by 0.11 eV (9.7%), where the percentages are of those energies' mean size.", "method": "Plane-wave PAW DFT in our DFT code. rev-vdW-DF2 made the structures and vibrations, from starts that learned potentials proposed, and r²SCAN+rVV10, optB88-vdW and RPBE are single points on those structures. optB88-vdW is close kin to rev-vdW-DF2, so their agreement shows little, and RPBE has no dispersion, so it binds large fragments too weakly. A star marks what is adsorbed. Each fragment is alone in its cell on a clean face, where a film that grows is crowded and rough. Energies are electronic, with no zero-point energy unless they say so. The slab is Pt48Si48, with its lowest 48 atoms held, in a cell of 1.58 nm² by 22.5 Å, with a dipole correction. Its k-mesh is 2×2 shifted for structures and 2×2 shifted for energies, which are extrapolated from a Gaussian smearing of 0.2 eV. Each energy had a search for lower electronic states. rev-vdW-DF2's also tested for a magnet, and the other methods have spin only where it found one. Wavenumbers are with the slab held still, so by the reduced mass the stretch of a bond to one of its atoms is too low, by up to about half where that atom is much the lighter. Reactants and products are each at their lowest found, and apart, from runs that aren't among those timed here. Free molecules and solids were relaxed in rev-vdW-DF2 too, in cells and meshes of their own, and each method has one cutoff for them and the slab. Atoms count as bonded within 1.22 times the sum of their covalent radii plus 0.1 Å, and hollows of different stacking aren't told apart.", "search": "The learned potential PET-MAD began 18 scans and 40 guesses with the bonds half made, and refined the lowest, which it also tried at 24 other places. Another learned potential climbed from 32 copies of the lowest tops. DFT tried 2 of the lowest paths, and a lower one may exist. Moves between sites and conformers are taken to be faster than the step. One calculator jumped between all these structures, which is the likely cause of any warning on its trajectory's energy.", "known_errors": ["Against 15 barriers of small molecules on Ru, Rh, Ir and NiAl, derived from measurements (three are those of functionals that match molecular beams, one of them RPBE), the mean absolute error was 0.41 eV (46% of the mean size) in rev-vdW-DF2, 0.50 (55%) in r²SCAN+rVV10, 0.35 (39%) in optB88-vdW and 0.16 (18%) in RPBE. On average rev-vdW-DF2 put the 7 from the gas 0.56 eV (77%) too low, the 5 splittings on the surface 0.29 eV (31%) too low and the 3 recombinations 0.28 eV (22%) too high. In rev-vdW-DF2, 29 differences between them of over 0.2 eV (0.87 on average) were 58% off, and 86% had the right sign. So rev-vdW-DF2 missed our pass mark (0.2 eV and 25%, with differences under 50% off and 85% right in sign). RPBE met it. Trends between faces are barely tested. No measured case had a halogen, a precursor or a large ligand, or was on Mo or a silicide.", "A random 162 steps were searched again on PET-MAD alone, about three times as hard and from another seed. In rev-vdW-DF2 its top was over 0.1 eV lower (about 14% of a typical barrier) in 24, and that much higher in 11. Only 10 of the lower ones were converged saddles that lead to the products, and those were at most 0.5 eV lower.", "As a test of the program alone, VASP made r²SCAN+rVV10 single points on the same structures for 1099 steps of smaller fragments without spin. Its barriers differed from our DFT code's by a mean 0.004 eV (0.6% of their mean size), and by at most 0.03."], "outcome": "The top is a saddle that was converged on DFT's forces, with a negative curvature along its mode. DFT relaxations from its two sides gave the structures before and after it. Those could stop at 0.05 eV/Å, so either may be a shelf and no true minimum.", "top_above_the_reactants_eV": {"rev-vdW-DF2": 1.76, "r²SCAN+rVV10": 1.68, "optB88-vdW": 1.69, "RPBE": 1.72, "range": "0.08 eV, 5% of their mean size (0.08 eV without RPBE)"}, "top_above_the_free_molecule_eV": {"rev-vdW-DF2": -0.25, "r²SCAN+rVV10": -0.67, "optB88-vdW": -0.3, "RPBE": 0.24, "range": "0.91 eV, 249% of their mean size (0.42 eV without RPBE)", "signs": "differ, but only by RPBE's"}, "reaction_energy_eV": {"rev-vdW-DF2": 0.79, "r²SCAN+rVV10": 0.75, "optB88-vdW": 0.73, "RPBE": 0.9, "range": "0.17 eV, 21% of their mean size (0.06 eV without RPBE)", "signs": "agree"}, "rates": {"about": "By transition-state theory, at kT/h over the highest in free energy of the top and the two sides, with no tunnelling, diffusion or count of equivalent paths. Where two fragments meet, a constant is per site, and is to be multiplied by both coverages. The adsorbate's atoms vibrate harmonically on a rigid slab, with imaginary modes and those under 50 cm⁻¹ raised to that, which understates the entropy of what is loosely bound.", "°C": [200, 300, 400], "forward": {"rev-vdW-DF2_zero_point_change_to_the_top_eV": -0.16, "rev-vdW-DF2_prefactor_over_the_top_at_300_°C_per_s": "4.3e+13", "log10_rate_constant_per_s": {"rev-vdW-DF2": [-3.6, -0.5, 1.8], "r²SCAN+rVV10": [-2.7, 0.3, 2.4], "optB88-vdW": [-2.9, 0.1, 2.3], "RPBE": [-3.1, -0.1, 2.1], "range": [0.9, 0.8, 0.6], "range_without_RPBE": [0.9, 0.8, 0.6]}}, "backward": {"rev-vdW-DF2_zero_point_change_to_the_top_eV": -0.09, "rev-vdW-DF2_prefactor_over_the_top_at_300_°C_per_s": "5.5e+13", "log10_rate_constant_per_s": {"rev-vdW-DF2": [4.2, 6.0, 7.2], "r²SCAN+rVV10": [4.7, 6.4, 7.5], "optB88-vdW": [4.3, 6.1, 7.3], "RPBE": [5.8, 7.3, 8.3], "range": [1.6, 1.3, 1.1], "range_without_RPBE": [0.5, 0.4, 0.3]}}, "from_the_gas": {"about": "Of an ideal gas that is trapped at every collision, and then either leaves or takes this step, on 15 sites a nm².", "collisions_per_site_and_s_at_10_Pa": [15000.0, 14000.0, 13000.0], "log10_chance_per_collision": {"rev-vdW-DF2": [-0.4, -0.8, -1.0], "r²SCAN+rVV10": [0.0, 0.0, 0.0], "optB88-vdW": [-0.2, -0.4, -0.7], "RPBE": [-5.5, -5.0, -4.6], "range": [5.5, 5.0, 4.6], "range_without_RPBE": [0.4, 0.8, 1.0]}}}, "in_rev-vdW-DF2": {"apart": {"CH2NH*": "C to 1 Si; N to 1 Si", "CH2*": "C to 1 Pt and 1 Si", "NH*": "N to 2 Si"}, "along_the_path": {"before": {"eV_against_the_top_on_the_structures_mesh": -1.76, "parting_C1–N4_Å": 1.49, "bonded": "C to 1 Si; N to 1 Si"}, "top": {"eV_against_the_top_on_the_structures_mesh": 0.0, "parting_C1–N4_Å": 2.61, "bonded": "C to 1 Si; N to 1 Si"}, "after": {"eV_against_the_top_on_the_structures_mesh": -0.63, "parting_C1–N4_Å": 4.37, "bonded": "C to 1 Pt and 1 Si; N to 1 Si"}}, "at_the_top": {"bonds_to_the_slab_Å": {"C1–Si(s)": [1.8], "N4–Si(s)": [1.65]}, "own_bonds_Å": {"C1–H2": 1.09, "C1–H3": 1.09, "N4–H5": 1.02}, "bader_charge_e": -1.74, "bader_charges_e": {"C1": -0.79, "H2": 0.07, "H3": 0.08, "N4": -1.48, "H5": 0.38}, "work_function_eV": {"clean": 5.07, "with_it": 4.93}, "moment_of_the_cell_μB": 0.53, "largest_move_of_a_slab_atom_Å": 0.14, "wavenumbers_cm-1": "234i 91 120 164 283 373 625 641 680 704 767 1329 3036 3147 3458", "structure_Å": "C1 0.00 0.00 1.71; H2 0.24 -0.78 2.43; H3 -0.36 0.94 2.12; N4 2.17 1.44 1.53; H5 2.88 1.33 2.26; Si(s) -0.03 -0.33 -0.07; Si(s) 2.29 2.17 0.05"}}, "notes": ["No barrier was sought between the gas and its adsorbed state."], "notes_on_the_results": {"doubts": ["NH* moves an atom of the slab by 1.4 Å, so it doesn't simply lie on the face as that was cut."]}, "run_times": ["a search for a fragment's poses with the learned potential PET-MAD (101 atoms): 214 s on 16 vCPUs (AMD EPYC).", "a search for a step's saddles with the learned potential PET-MAD (101 atoms): 1,148 s on 16 vCPUs (Intel Xeon).", "rev-vdW-DF2 search for a saddle and its ends in our DFT code, with the learned potential PET-MAD choosing the steps (101 atoms): 779 s on 16 vCPUs (AMD EPYC).", "rev-vdW-DF2 relaxation of a slab in our DFT code (96 atoms): 43 s on 16 vCPUs (AMD EPYC).", "rev-vdW-DF2 single point on a slab in our DFT code, with a search for lower electronic states, 3 runs (96 to 101 atoms): 43 to 708 s each on 16 vCPUs (AMD EPYC, Intel Xeon).", "r²SCAN+rVV10 single point on a slab in our DFT code, with a search for lower electronic states, 2 runs (96 to 101 atoms): 204 to 926 s each on 16 vCPUs (AMD EPYC, Intel Xeon).", "optB88-vdW single point on a slab in our DFT code, with a search for lower electronic states, 2 runs (96 to 101 atoms): 54 to 319 s each on 16 vCPUs (AMD EPYC).", "RPBE single point on a slab in our DFT code, with a search for lower electronic states, 2 runs (96 to 101 atoms): 36 to 287 s each on 16 vCPUs (AMD EPYC, Intel Xeon).", "searches for saddles and their ends with a learned potential, and not DFT (101 atoms): 19 s on one shared H100.", "rev-vdW-DF2 force constants of an adsorbate by finite differences in our DFT code (101 atoms): 531 s on 16 vCPUs (AMD EPYC)."]}